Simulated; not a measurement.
{"formula": "Ca2NbO3N", "space_group": "Cmc2_1", "property": "large polarons", "method": {"name": "r²SCAN, by Fröhlich's model and Feynman's solution of it, from the band masses, the Born charges and the vibrations at Γ", "program": "dft", "known_error": "In our tests on six simple semiconductors and halides, the electrons' coupling lay within 20% of the value that follows from measurements in five (listed by Devreese, arXiv:cond-mat/0004497) and was half of it in CuCl (whose measured phonon we took from memory), and holes, edges of d or f bands and compounds of Pb, Bi or Po weren't tested."}, "notes": ["Masses are in electron masses, at the polar phonons' energy from each band edge, and α is the Fröhlich coupling. The model leaves out short-range forces, which can trap a carrier whatever its α.", "Here k is in the reciprocal vectors of the cell that is given.", "The remaining notes are on the crystal's structure and ground state.", "In a wide-gap oxide of Ti, V, Nb, Ta, Mo or W, the gap in r²SCAN is typically 0 to 15% below the measured edge of absorption, by our tests."], "structure": {"cell": {"a": 11.104, "b": 6.1, "c": 5.836}, "sites": [["Ca", "8b", 0.148, 0.155, 0], ["Nb", "4a", 0, 0.3088, 0.4592], ["O", "4a", 0, 0.08, 0.7026], ["O", "8b", 0.1695, 0.2167, 0.398], ["N", "4a", 0, 0.4299, 0.1207]], "relaxed_in": "r²SCAN", "starting_structure": "a guess, made by putting other elements into another crystal's structure, and relaxing or resizing it with learned potentials"}, "values": {"electron_frohlich_coupling": 2.03, "electron_polaron_binding_meV": 163, "electron_polaron_mass_m_e": 1.6, "hole_frohlich_coupling": null, "hole_polaron_binding_meV": null, "hole_polaron_mass_m_e": null, "mean_longitudinal_polar_phonon_meV": 78}, "ground_state": {"method": "r²SCAN", "program": "dft", "energy_above_hull_meV_per_atom": 2, "magnetic_order": "none"}, "notes_on_the_results": {"notes": ["ε∞ is 4.46 and ε₀ is 14.6, and 1/ε∞ − 1/ε₀, as a mean over directions, is 0.155. The longitudinal polar modes that screen most lie between 55 and 107 meV.", "Electrons, at a point near k = (0, 0.65, 0): the conductivity mass is 0.97, and α uses ⟨√m⟩² = 0.95. Summed over the polar modes, α is 2.03, and with a mean phonon of 78 meV the length √(ħ/2mω) is 7.1 Å. The polaron is bound by 163 meV, and its mass is 1.6. With the band's anisotropy, the coupling adds to the polaron's mass, to first order, as α = 2.63 would in a round band. By direction and band, the masses run from about 0.37 to 4.6 or more, so one mass stands for them only roughly.", "Holes, at the zone-boundary point k = (1, 0, 0): the conductivity mass is 6.1, and α uses ⟨√m⟩² = 6.2. Summed over the polar modes, α is 5.17, and with a mean phonon of 78 meV the length √(ħ/2mω) is 2.8 Å. The polaron is bound by 436 meV, and its mass is 37. With the band's anisotropy, the coupling adds to the polaron's mass, to first order, as α = 6.81 would in a round band. By direction and band, the masses run from about 1.9 to 19 or more, so one mass stands for them only roughly. The polaron's binding and mass are unsure, and α is rough, since the length is too short for a model that treats the crystal as a continuum. Many carriers would lie further from the edge than the band was followed, so the conductivity mass and the polaron's mass are rough. None of these numbers for the holes counts as a value, since in r²SCAN another valley at Γ, or a flat stretch of the band, lies within 0.05 eV of their edge, and the model leaves that out.", "Each band within 0.12 eV of an edge is calculated out to 0.4 Å⁻¹ from it, and interpolated smoothly between the calculated directions. The conductivity mass is from the carriers' mean squared speed in those bands, by Boltzmann's weights. Their kT is set to two fifths of the phonons' energy, so that a parabolic band's current would be carried at that energy.", "For the coupling and the range of masses, a band is taken as a parabola in each direction, which understates α and the polaron's mass where it flattens further out. Where it doesn't reach the phonons' energy, the parabola is fitted where it comes nearest to that, and is rough. In the coupling, a split-off band counts by its Boltzmann factor at 300 K, or is left out if it's over 0.04 eV away and flat in some direction. A polaron's mass is the conductivity mass times the factor that Feynman's whole solution gives for the ellipsoid that best fits its band."]}, "run_times": {"this_property": ["r²SCAN DFPT Γ-point phonons, permittivity and Born charges with their ground state (14 atoms, 48 k-points, further k-points of its own for the field's response): 36 s on 16 vCPUs (Intel Xeon).", "r²SCAN single point with band energies (14 atoms, 48 k-points, bands at 99 k-points): 13 s on 16 vCPUs (Intel Xeon).", "r²SCAN single point with band energies, 5 runs (14 atoms, 48 k-points): from 20 s (bands at 1 k-point) to 50 s (bands at 56 k-points) on 4 vCPUs (Intel Xeon), summing to 2.3 min.", "r²SCAN single point with band energies (14 atoms, 48 k-points, bands at 169 k-points): 49 s on 4 vCPUs (Intel Xeon).", "Together these used 26 vCPU-minutes."]}}